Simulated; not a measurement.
{"material": "amorphous SiO₂/largely crystalline HfO₂ with an oxide layer of 75% Gd and 25% Lu", "family": "dipole layers between amorphous silica and largely crystalline hafnia", "design": {"dopant": "Gd", "codopant": "Lu", "share": 25}, "added_cations_1e14_per_cm2": {"Gd": 5.44, "Lu": 1.81}, "method": "Learned potentials made this structure. NEP89 quenched the two films, and PET-MAD relaxed them, and then, with every mass set to 25 u, melted the middle of the stack at 5000 K, held it at 3200 K for 4.5 ps, cooled it to 1400 K in 9 ps and then to 100 K, and relaxed it. r²SCAN in VASP at 420 eV (PAW, Γ point, dipole correction) then relaxed it for up to 12 steps, towards 0.12 eV/Å. Atoms tagged 0 stayed where the potentials put them, and those tagged 2 moved as one body. A threshold shift is the vacuum step of a blank, which is the same stack with a layer of HfO₂, less this stack's. The learned potential is poor for open 4f shells, so it melted Y in place of Gd, and only the DFT relaxation tells the two apart. There Gd is trivalent, with its 4f electrons held in the core, so their levels are left out of the gap. Our DFT code has no PAW file of Eu, Gd or Yb with 4f in the core, so VASP calculated these cells. The undoped ones are our DFT code's.", "check_against_measurements": "This method missed its check: for six elements, differences between mean shifts were 0.32 V off, where 0.25 was allowed and predicting no change gives 0.44. That supports a large change's direction, and not its size. The other quantities are unchecked. Measured with Gd alone, in other stacks: about −0.35 V from a cap of unknown dose, though +0.11 V without the gate's silicon overlayer (Caraveo-Frescas et al., Applied Physics Letters, 2012). No measured shift was compared for Lu.", "limits": "There is no silicon channel, gate metal or fixed charge, and the layer was put at the interface by hand. The potentials have no explicit long-range electrostatics. PET-MAD's energies favour large dipoles more than r²SCAN's do, so it probably exaggerates differences between layers. The slab's free faces can set its gap. The melt's height is fixed by an assumed volume for each oxide, which the added thickness mostly repeats.", "note": "This is one small glass. Its step scatters from glass to glass by 0.6 to 1.2 V, depending on the layer, so only the mean of many is a prediction. A state's shares are of its weight inside VASP's PAW spheres, and another division would give other shares.", "zero_of_the_shifts": "The blank only adds HfO₂ to HfO₂, which should shift nothing, yet its vacuum step lies 0.26 ± 0.05 V from that of the stack with no layer, for an unknown cause. So the zero of these shifts is unsure by about that much, and those from the blank were mostly more negative than the measured ones.", "threshold_shift_of_all_cells_V": {"mean": -0.464, "standard_error": 0.085, "cells": 128, "mean_from_the_stack_with_no_layer": -0.2}, "r2SCAN": {"vacuum_step_hafnia_less_silica_eV": -0.799, "slab_gap_eV": 4.162, "highest_filled_state_shares": {"O": 0.92, "Si": 0.0, "Hf": 0.02, "Gd": 0.06, "Lu": 0.0}, "lowest_empty_state_shares": {"O": 0.14, "Si": 0.0, "Hf": 0.85, "Gd": 0.0, "Lu": 0.0}, "threshold_shift_V": -0.726, "largest_force_left_eV_per_angstrom": 0.65, "dopants": {"Gd": {"effective_coordination_number": 5.08, "oxygen_bond_angstrom": 2.275, "share_of_its_oxygens_on_Si": 0.6, "share_of_its_oxygens_on_Hf": 0.36}, "Lu": {"effective_coordination_number": 4.78, "oxygen_bond_angstrom": 2.151, "share_of_its_oxygens_on_Si": 0.22, "share_of_its_oxygens_on_Hf": 0.78}}, "Si_O_Si_bridges": 42, "oxygens_on_one_Si": 12, "O_O_bonds": 0}, "structure_from_the_learned_potentials": {"cell_angstrom": [10.5, 10.5, 29.0], "elements": "O Si Si O O O Si O O O O Si O Si Si O Si Si O O O Si Si O O O O O O O O O Si O O O Si Si O O O Si O O O O Si O Si O Si O O O O Si O O Si Si O O Si Si O O Si O Si O O O Hf O O Hf O O Hf O O O Hf Hf Hf O O Hf O O Hf O O Hf O O O Hf O O O O O O Hf Hf O O O O O O O O O O O Hf Hf O O O O O O Hf Hf O O Hf O O Hf Hf Hf O O O O Hf O Hf Hf Hf Gd O O O O O O O Gd Gd Gd Lu Lu O Gd Gd O O O O", "tags": "11011110011110101111101110110111100101000000001100000110011111001001000012212211222112212211122211111112211121121222122111212212221122222111122111111111111111111111", "positions_angstrom": [[9.969, 0.37, 10.604], [2.01, 8.378, 9.287], [0.545, 3.571, 8.748], [9.878, 3.738, 10.009], [1.775, 3.048, 9.677], [0.078, 5.073, 13.922], [2.794, 2.062, 10.52], [4.433, 6.752, 5.161], [5.133, 9.379, 5.657], [0.718, 8.261, 10.25], [4.828, 5.442, 9.417], [1.07, 5.926, 12.952], [8.978, 7.73, 11.87], [8.955, 9.348, 6.797], [6.614, 9.227, 10.768], [5.259, 4.156, 5.217], [6.89, 4.072, 12.805], [10.006, 7.2, 10.778], [0.436, 6.026, 11.453], [3.71, 1.492, 9.29], [6.108, 2.948, 13.687], [8.358, 6.497, 8.051], [1.78, 8.783, 13.324], [8.092, 1.698, 9.555], [2.612, 5.391, 12.81], [4.256, 7.725, 7.598], [9.176, 6.632, 9.463], [7.954, 5.072, 13.491], [6.817, 6.023, 7.974], [3.83, 2.511, 11.703], [5.634, 7.31, 13.48], [7.76, 3.029, 11.786], [4.44, 0.072, 9.134], [9.848, 2.943, 7.773], [9.446, 10.3, 8.011], [3.212, 8.436, 12.618], [4.066, 5.213, 5.595], [0.448, 0.595, 11.885], [5.896, 3.523, 7.627], [5.955, 1.586, 5.702], [10.474, 4.151, 5.484], [6.244, 3.152, 6.081], [1.408, 8.662, 7.834], [2.59, 8.597, 5.594], [10.284, 9.016, 5.872], [8.441, 7.936, 7.371], [8.366, 3.163, 10.233], [10.451, 1.652, 12.962], [6.064, 0.06, 6.315], [7.864, 3.404, 5.894], [1.165, 8.214, 6.301], [2.559, 4.74, 5.147], [1.379, 4.453, 7.65], [7.797, 9.552, 9.724], [1.885, 0.929, 11.202], [1.242, 4.994, 6.099], [0.971, 6.608, 6.13], [2.73, 6.863, 9.415], [9.118, 5.198, 14.714], [8.86, 0.24, 9.466], [5.456, 10.438, 10.424], [7.24, 4.206, 9.707], [9.262, 3.897, 6.559], [3.867, 6.323, 8.388], [3.256, 9.446, 9.407], [5.434, 0.229, 7.815], [4.122, 8.143, 6.0], [0.657, 9.656, 12.598], [6.134, 4.733, 8.688], [9.126, 5.378, 7.201], [7.634, 10.082, 6.158], [3.843, 5.244, 7.194], [2.433, 10.407, 16.511], [5.66, 7.628, 22.036], [5.659, 10.351, 21.843], [0.671, 2.137, 18.361], [9.16, 7.627, 22.035], [7.412, 5.141, 23.798], [0.347, 7.741, 18.566], [5.135, 0.261, 14.085], [9.162, 10.351, 21.843], [0.409, 2.701, 23.848], [9.16, 3.848, 23.424], [9.14, 5.214, 19.714], [7.127, 2.24, 18.427], [3.909, 5.142, 23.798], [9.158, 2.377, 22.035], [4.152, 2.959, 17.148], [3.909, 7.95, 23.85], [7.41, 2.7, 23.853], [9.095, 10.233, 19.579], [0.473, 1.065, 20.092], [6.083, 0.366, 17.967], [9.161, 9.098, 23.426], [0.41, 7.95, 23.849], [0.411, 10.392, 23.8], [9.272, 6.461, 18.173], [2.012, 5.012, 19.571], [1.93, 6.375, 18.13], [5.906, 7.832, 10.566], [7.301, 1.087, 20.191], [7.434, 6.277, 20.281], [6.227, 2.489, 16.651], [0.409, 5.142, 23.798], [2.161, 3.848, 23.424], [6.178, 0.518, 15.836], [3.88, 5.911, 20.012], [5.771, 6.558, 18.062], [7.41, 10.39, 23.8], [3.973, 0.842, 20.289], [5.247, 3.429, 18.862], [9.162, 5.101, 21.84], [4.016, 8.877, 19.605], [2.161, 10.35, 21.843], [5.661, 5.102, 21.842], [5.661, 2.377, 22.037], [9.078, 1.484, 18.267], [5.661, 3.848, 23.425], [7.41, 6.513, 22.324], [0.354, 9.051, 20.058], [0.17, 3.877, 19.36], [0.436, 6.328, 20.211], [2.161, 2.376, 22.035], [7.89, 0.858, 15.03], [3.91, 2.701, 23.85], [3.91, 1.261, 22.326], [5.816, 5.237, 19.586], [7.411, 7.95, 23.852], [2.159, 5.102, 21.841], [2.16, 9.098, 23.425], [2.422, 3.509, 18.274], [4.009, 8.942, 16.502], [0.409, 6.512, 22.323], [5.661, 9.098, 23.426], [0.409, 1.262, 22.325], [2.16, 7.628, 22.033], [3.91, 10.392, 23.801], [1.884, 8.984, 17.949], [2.344, 0.947, 18.327], [2.298, 10.124, 19.793], [7.393, 9.046, 19.494], [7.409, 1.262, 22.326], [3.91, 6.513, 22.324], [5.654, 10.108, 19.775], [7.64, 7.806, 17.376], [5.598, 4.867, 12.23], [3.92, 1.212, 16.211], [6.681, 8.935, 15.643], [3.886, 4.136, 15.675], [0.775, 1.329, 16.413], [8.699, 6.668, 15.298], [7.667, 4.027, 19.123], [9.696, 1.924, 14.961], [5.944, 1.168, 12.376], [4.491, 6.733, 11.735], [3.783, 7.5, 18.029], [4.518, 8.786, 14.458], [9.445, 9.095, 17.886], [7.696, 7.896, 13.637], [3.974, 3.833, 13.568], [2.216, 9.573, 14.676], [9.105, 3.896, 15.637], [1.088, 7.374, 13.704], [7.008, 9.72, 12.261]]}, "structure_after_r2SCAN": {"cell_angstrom": [10.5, 10.5, 29.0], "elements": "O Si Si O O O Si O O O O Si O Si Si O Si Si O O O Si Si O O O O O O O O O Si O O O Si Si O O O Si O O O O Si O Si O Si O O O O Si O O Si Si O O Si Si O O Si O Si O O O Hf O O Hf O O Hf O O O Hf Hf Hf O O Hf O O Hf O O Hf O O O Hf O O O O O O Hf Hf O O O O O O O O O O O Hf Hf O O O O O O Hf Hf O O Hf O O Hf Hf Hf O O O O Hf O Hf Hf Hf Gd O O O O O O O Gd Gd Gd Lu Lu O Gd Gd O O O O", "tags": "11011110011110101111101110110111100101000000001100000110011111001001000012212211222112212211122211111112211121121222122111212212221122222111122111111111111111111111", "positions_angstrom": [[9.969, 0.361, 10.587], [2.032, 8.4, 9.286], [0.545, 3.571, 8.748], [9.904, 3.791, 9.989], [1.731, 2.941, 9.607], [0.112, 5.03, 13.876], [2.774, 2.059, 10.508], [4.433, 6.752, 5.161], [5.133, 9.379, 5.657], [0.742, 8.257, 10.25], [4.815, 5.417, 9.406], [1.107, 5.895, 12.925], [9.049, 7.635, 11.852], [8.955, 9.348, 6.797], [6.592, 9.146, 10.7], [5.259, 4.156, 5.217], [6.95, 4.128, 12.757], [10.066, 7.15, 10.745], [0.529, 5.984, 11.4], [3.754, 1.494, 9.327], [6.194, 3.023, 13.661], [8.358, 6.497, 8.051], [1.729, 8.76, 13.24], [8.111, 1.704, 9.594], [2.658, 5.406, 12.849], [4.256, 7.725, 7.598], [9.215, 6.61, 9.437], [7.982, 5.145, 13.482], [6.817, 6.023, 7.974], [3.65, 2.715, 11.662], [5.535, 7.249, 13.414], [7.888, 3.118, 11.786], [4.483, 0.078, 9.17], [9.848, 2.943, 7.773], [9.446, 10.3, 8.011], [3.12, 8.432, 12.452], [4.066, 5.213, 5.595], [0.456, 0.596, 11.847], [5.896, 3.523, 7.627], [5.955, 1.586, 5.702], [10.474, 4.151, 5.484], [6.244, 3.152, 6.081], [1.408, 8.662, 7.834], [2.59, 8.597, 5.594], [10.284, 9.016, 5.872], [8.441, 7.936, 7.371], [8.408, 3.195, 10.212], [10.438, 1.683, 12.894], [6.064, 0.06, 6.315], [7.864, 3.404, 5.894], [1.165, 8.214, 6.301], [2.559, 4.74, 5.147], [1.379, 4.453, 7.65], [7.803, 9.541, 9.702], [1.906, 0.871, 11.184], [1.242, 4.994, 6.099], [0.971, 6.608, 6.13], [2.742, 6.871, 9.416], [9.18, 5.149, 14.688], [8.856, 0.233, 9.458], [5.51, 10.416, 10.442], [7.261, 4.201, 9.679], [9.262, 3.897, 6.559], [3.867, 6.323, 8.388], [3.277, 9.46, 9.397], [5.434, 0.229, 7.815], [4.122, 8.143, 6.0], [0.586, 9.674, 12.607], [6.134, 4.733, 8.688], [9.126, 5.378, 7.201], [7.634, 10.082, 6.158], [3.843, 5.244, 7.194], [2.579, 10.419, 16.347], [5.863, 7.591, 21.812], [5.862, 10.314, 21.619], [0.862, 2.129, 18.205], [9.362, 7.591, 21.811], [7.614, 5.105, 23.574], [0.56, 7.722, 18.377], [5.19, 0.248, 13.936], [9.365, 10.314, 21.619], [0.612, 2.664, 23.624], [9.363, 3.812, 23.2], [9.336, 5.183, 19.504], [7.312, 2.22, 18.25], [4.112, 5.105, 23.574], [9.361, 2.34, 21.811], [4.316, 2.886, 17.082], [4.112, 7.913, 23.626], [7.612, 2.663, 23.629], [9.3, 10.207, 19.375], [0.646, 1.045, 19.893], [6.24, 0.311, 17.818], [9.364, 9.061, 23.202], [0.613, 7.913, 23.625], [0.614, 10.356, 23.576], [9.524, 6.436, 17.995], [2.21, 5.012, 19.384], [2.146, 6.368, 17.943], [5.862, 7.78, 10.434], [7.514, 1.058, 19.98], [7.629, 6.243, 20.056], [6.394, 2.366, 16.496], [0.612, 5.106, 23.574], [2.363, 3.811, 23.2], [6.196, 0.396, 15.725], [4.077, 5.871, 19.815], [5.915, 6.52, 17.87], [7.612, 10.354, 23.576], [4.178, 0.784, 20.075], [5.469, 3.38, 18.714], [9.364, 5.065, 21.616], [4.22, 8.836, 19.345], [2.364, 10.314, 21.619], [5.863, 5.065, 21.618], [5.863, 2.34, 21.813], [9.262, 1.461, 18.026], [5.863, 3.812, 23.201], [7.612, 6.476, 22.1], [0.577, 9.029, 19.859], [0.358, 3.867, 19.15], [0.637, 6.306, 20.008], [2.363, 2.34, 21.811], [7.764, 0.905, 14.564], [4.113, 2.664, 23.627], [4.112, 1.225, 22.102], [6.01, 5.206, 19.39], [7.613, 7.913, 23.628], [2.362, 5.065, 21.617], [2.363, 9.061, 23.201], [2.617, 3.46, 18.18], [4.239, 9.009, 16.264], [0.612, 6.475, 22.1], [5.864, 9.062, 23.202], [0.611, 1.225, 22.101], [2.362, 7.592, 21.809], [4.113, 10.355, 23.577], [2.099, 8.963, 17.74], [2.533, 0.93, 18.152], [2.522, 10.082, 19.587], [7.61, 9.025, 19.335], [7.612, 1.226, 22.102], [4.112, 6.476, 22.1], [5.862, 10.036, 19.597], [7.824, 7.75, 17.232], [5.68, 4.873, 12.119], [4.07, 1.202, 16.032], [6.936, 8.954, 15.514], [4.022, 4.141, 15.712], [0.965, 1.319, 16.26], [8.785, 6.591, 15.325], [7.87, 4.026, 18.858], [9.725, 1.833, 14.939], [6.566, 1.088, 12.536], [4.422, 6.638, 11.625], [3.98, 7.489, 17.747], [4.473, 8.829, 14.172], [9.668, 9.091, 17.706], [7.687, 7.696, 13.58], [4.041, 3.773, 13.548], [2.257, 9.536, 14.572], [9.12, 3.817, 15.565], [1.056, 7.358, 13.652], [7.055, 9.467, 12.214]]}, "run_times": ["melt and quench of 2 cells with the learned potential PET-MAD, 64 runs (164 atoms): 1,991 to 5,593 s each on 4 vCPUs (AMD EPYC, Intel Xeon).", "r²SCAN relaxation in VASP, 128 runs (164 atoms): 2,190 to 6,919 s each on 16 vCPUs (AMD EPYC, Intel Xeon).", "a step, with no result as it stopped with an error, 8 runs: 3,705 to 4,633 s each on 16 vCPUs (AMD EPYC, Intel Xeon)."]}